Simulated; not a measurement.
{"formula": "NbIr", "space_group": "P4/mmm", "property": "relaxed structure and ground state", "method": {"name": "HSEsol", "program": "dft", "in_general": "The crystal is relaxed with density functional theory in a plane-wave PAW code, using HSEsol, a hybrid of PBEsol with a quarter of exact exchange at short range, with spin. DFT starts from a learned potential's guess (PET-MAD or PET-OMat) where that lies near the starting structure, and from the starting structure too where the guess goes far. A few collinear magnetic orders are tried wherever a moment survives, and the relaxation keeps the starting symmetry unless such an order lowers it. All this is at 0 K, for perfectly ordered crystals, without zero-point energy, spin–orbit coupling, a Hubbard U or long-range dispersion forces. Here r²SCAN relaxes each crystal first and searches its magnetic orders. HSEsol then relaxes it again on a coarser k-mesh, and its energy is corrected to the usual mesh by the change that r²SCAN shows between the two. In HSE06, where we tested it, that leaves an error of about 2 meV per atom in an insulator, and up to 20 in a metal. Where both functionals give a crystal no moments and a gap of over 0.15 eV, and r²SCAN shows that the coarser mesh displaces its structure, that is corrected in the same way.", "caveats": ["HSEsol keeps HSE06's screening length, which HSE06's authors chose partly by its agreement with 13 solids' measured band gaps."]}, "notes": ["HSEsol began from r²SCAN's result, and ran on a coarser k-mesh. Its energy is corrected to the usual mesh by the change that r²SCAN shows between the two, which in a metal leaves it uncertain by 5 to 20 meV per atom."], "structure": {"cell": {"a": 2.828, "c": 3.837}, "sites": [["Nb", "1a", 0, 0, 0], ["Ir", "1d", 0.5, 0.5, 0.5]], "relaxed_in": "HSEsol", "starting_structure": "a measured one from the Crystallography Open Database", "before_relaxation": {"space_group": "P4/mmm", "cell": {"a": 2.848, "c": 3.863}, "sites": [["Nb", "1a", 0, 0, 0], ["Ir", "1d", 0.5, 0.5, 0.5]]}}, "values": {"volume_Å3_per_atom": 15.34, "density_g_per_cm3": 15.43, "formation_energy_eV_per_atom": -0.648, "band_gap_eV": 0.0, "magnetic_order": "none"}, "measured": ["Measured at an unlisted temperature: a = 2.848 Å and c = 3.863 Å (Giessen and Grant, Acta Crystallographica, 1964; COD 2310164). The relaxed volume is 2.1% smaller."], "notes_on_the_results": {"notes": ["Relaxed NbIr: space group P4/mmm, 2 atoms in the primitive cell, 15.34 Å³ per atom, 15.43 g/cm³", "Neighbours: Nb has 8 Ir at 2.77 Å and 4 Nb at 2.83 Å [cuboctahedron]. Ir has 8 Nb at 2.77 Å and 4 Ir at 2.83 Å [cuboctahedron].", "Formation energy: −0.648 eV per atom, from bcc Nb (space group Im-3m) and fcc Ir (space group Fm-3m).", "Magnetism: no moments. No lower state with moments came from a search in r²SCAN, or from a start with high spins in HSEsol.", "r²SCAN had relaxed the crystal to 15.84 Å³ per atom.", "Band gap (HSEsol): none, so it is a metal."]}, "run_times": {"this_calculation": ["r²SCAN single point, 12 runs: from 4 s (2 atoms, 256 k-points, spin-polarised) to 14 s (4 atoms, 864 k-points, spin-polarised, light settings) on 4 vCPUs (Intel Xeon), summing to 1.7 min.", "r²SCAN relaxation, 3 runs (2 atoms): from 12 s (2,592 k-points, spin-polarised, 6 steps) to 23 s (6,760 k-points, 5 steps) on 4 vCPUs (Intel Xeon), summing to 51 s.", "HSEsol single point, 3 runs (2 atoms, 1,372 k-points): from 39 s to 1.9 min (spin-polarised) on 16 vCPUs (AMD EPYC), summing to 4.0 min.", "HSEsol relaxation (2 atoms, 1,372 k-points, 5 steps): 2.7 min on 16 vCPUs (Intel Xeon).", "Together these used 2.0 vCPU-hours."]}}